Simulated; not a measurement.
{"formula": "Ba2YCu4O8", "space_group": "Cmmm", "property": "the elastic constants, and the bulk, shear and Young's moduli", "method": {"name": "small strains, starting from the crystal as relaxed in r²SCAN+U (U = 3 eV on Cu)", "program": "our DFT code", "run_in": "r²SCAN+U", "as_run": ["Our DFT code strained the relaxed crystal, in r²SCAN+U."], "in_general": "The cell is strained slightly along each independent direction, its atoms are relaxed, and the elastic constants are read from the stresses, in the ground state's own method and magnetic order. The moduli are Hill's means for a dense polycrystal at 0 K. They say how a perfect crystal gives at first, and nothing of when it yields or breaks. Our DFT code, VASP or ABINIT gives the forces and stresses, and our own scripts fit the constants to them. Outside our DFT code they also relax the atoms, and they correct VASP's stress for its cutoff."}, "notes": ["Our DFT code strained the relaxed crystal, in r²SCAN+U."], "caution": "Some of these results are doubtful; see the notes after them.", "structure": {"cell": {"a": 3.859, "b": 27.271, "c": 3.867}, "sites": [["Ba", "4i", 0, 0.1334, 0], ["Y", "2a", 0, 0, 0], ["Cu", "4j", 0, 0.2872, 0.5], ["Cu", "4j", 0, 0.4398, 0.5], ["O", "4i", 0, 0.4476, 0], ["O", "4j", 0, 0.0521, 0.5], ["O", "4j", 0, 0.2183, 0.5], ["O", "4j", 0, 0.354, 0.5]], "relaxed_in": "r²SCAN+U (U = 3 eV on Cu)", "starting_structure": "a measured one from the Crystallography Open Database"}, "values": {"bulk_modulus_in_GPa": null, "shear_modulus_in_GPa": null, "Young's_modulus_in_GPa": null}, "notes_on_the_results": {"notes": ["Stiffness: no reliable result. A strained cell lies 0.6 meV per atom higher than it would if its stress were linear in the strain, so the stresses give no reliable elastic constants. That can happen where a strain lets an open shell's orbitals or spins settle into another state, or where the crystal is near an instability.", "A linear fit to the stresses all the same gives, in GPa, C₁₁ = 279, C₁₂ = 72.2, C₁₃ = 108, C₂₂ = 148, C₂₃ = 52.3, C₃₃ = 203, C₄₄ = 11.6, C₅₅ = 84.2, C₆₆ = 57.5 (atoms relaxed under strains of about 2%, x along a and y in the plane of a and b, averaged over magnetic domains). Hill's mean of those gives a bulk modulus of 115 GPa and a shear modulus of 45.5 GPa. These numbers may be far off, and don't count as results."]}, "run_times": {"this_calculation": ["Our DFT code, r²SCAN+U relaxation in a fixed cell for the elastic constants, 5 runs (30 atoms, 324 k-points, spin-polarised): from 19 min (10 steps) to 82 min (19 steps) on 16 vCPUs, summing to 3.1 h.", "Our DFT code, r²SCAN+U relaxation in a fixed cell for the elastic constants, 4 runs (30 atoms, 324 k-points, spin-polarised): from 30 min (9 steps) to 2.1 h (21 steps) on 32 vCPUs (Intel Xeon), summing to 5.0 h.", "Our DFT code, r²SCAN+U single point for the elastic constants (30 atoms, 324 k-points, spin-polarised): 2.7 min on 16 vCPUs (AMD EPYC).", "Together these used 211 vCPU-hours."]}}